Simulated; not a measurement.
{"formula": "ZrTi3As4", "space_group": "P3m1", "property": "relaxed structure and formation energy", "method": {"name": "r²SCAN", "program": "dft", "known_error": "On compounds other than oxides and halides in our tests, it missed measured formation enthalpies by 0.06 eV per atom and volumes by 1.6% on average. Its competing phases and elements may have used one too. Put on one zero, their energies agreed within 0.13 meV per atom in nine of ten, but about one magnetic run in fifty ended in another state."}, "notes": ["A learned potential took the relaxation's first steps, and DFT finished it. No distortion of lower symmetry was looked for, except any that an order of spins or orbitals brings, so the crystal may be unstable against one.", "The hull is built from a list of measured and predicted phases of these elements, in the same method. Most of those were relaxed by a learned potential and then loosely by DFT, which in a few left the potential's cell as it was.", "In our tests the cohesive energies of 22 transition metals missed by 0.4 eV per atom on average, and a compound carries its elements' errors in proportion.", "The states at the Fermi level are averaged over about 0.1 eV.", "A label such as Ti1 counts that element's sites, in the structure's order.", "Our list of phases has no other structure of this formula, so none was compared."], "values": {"formation_energy_eV_per_atom": -1.119, "energy_above_hull_meV_per_atom": 9, "cohesive_energy_eV_per_atom": 5.02, "band_gap_eV": 0.0, "states_at_fermi_level_per_eV_per_atom": 0.44, "unenhanced_sommerfeld_coefficient_mJ_per_K2_per_mol_of_atoms": 1.04, "density_g_per_cm3": 6.14, "volume_Å3_per_atom": 18.08, "magnetic_order": "none", "dimensions_of_bonding": 3, "is_polar": true, "nearest_neighbours_Å": {"Ti–As": 2.53, "Zr–As": 2.67}, "neighbours": {"Zr": "6 As (3 at 2.67 and 3 at 2.76 Å), 4 Ti (1 at 3.33 and 3 at 3.65 Å) and 6 Zr at 3.69 Å [ZrAs₆ octahedron, angles 84 to 94°]", "Ti1": "6 As (3 at 2.54 and 3 at 2.65 Å) and 1 Zr at 3.33 Å [TiAs₆ octahedron]", "Ti2 and Ti3": "6 As at 2.53 to 2.66 Å and 1 Ti at 3.17 Å [TiAs₆ octahedron]", "As1": "6 Ti (3 at 2.65 and 3 at 2.66 Å)", "As2": "3 Ti at 2.65 Å and 3 Zr at 2.76 Å", "As3": "6 Ti (3 at 2.54 and 3 at 2.55 Å)", "As4": "3 Ti at 2.53 Å and 3 Zr at 2.67 Å"}, "lowest_mixture_of_other_formulas": [{"formula": "TiAs", "space_group": "P6_3/mmc", "share_of_atoms": 0.75, "formation_energy_eV_per_atom": -1.06, "structure_is_from": "the Materials Project"}, {"formula": "ZrAs", "space_group": "P6_3/mmc", "share_of_atoms": 0.25, "formation_energy_eV_per_atom": -1.332, "structure_is_from": "the Materials Project"}], "energy_above_that_mixture_meV_per_atom": 9}, "structure": {"cell": {"a": 3.694, "c": 12.24}, "sites": [["Zr", "1a", 0, 0, 0], ["Ti", "1a", 0, 0, 0.2721], ["Ti", "1b", "1/3", "2/3", 0.4992], ["Ti", "1b", "1/3", "2/3", 0.7578], ["As", "1a", 0, 0, 0.6281], ["As", "1b", "1/3", "2/3", 0.1433], ["As", "1c", "2/3", "1/3", 0.3856], ["As", "1c", "2/3", "1/3", 0.8688]], "relaxed_in": "r²SCAN", "before_relaxation": {"source": "a calculated one from the Open Quantum Materials Database", "space_group": "P3m1", "cell": {"a": 3.696, "c": 12.286}, "sites": [["Zr", "1a", 0, 0, 0], ["Ti", "1a", 0, 0, 0.273], ["Ti", "1b", "1/3", "2/3", 0.4995], ["Ti", "1b", "1/3", "2/3", 0.7579], ["As", "1a", 0, 0, 0.6283], ["As", "1b", "1/3", "2/3", 0.1446], ["As", "1c", "2/3", "1/3", 0.3861], ["As", "1c", "2/3", "1/3", 0.8682]]}}, "notes_on_the_results": {"notes": ["Through its 6 As, Zr shares a face with 1 Ti, edges with 6 Zr and 3 Ti, and corners with 9 Ti. Through its 6 As, Ti1 shares a face with 1 Zr, edges with 9 Ti, and corners with 6 Zr and 3 Ti (Ti–As–Ti 180°). Through its 6 As, Ti2 shares a face with 1 Ti, edges with 9 Ti, and corners with 9 Ti (Ti–As–Ti 133 to 180°). Through its 6 As, Ti3 shares a face with 1 Ti, edges with 3 Zr and 6 Ti, and corners with 3 Zr and 6 Ti (Ti–As–Ti 133°).", "The formation energy is relative to ω-Zr (lower in r²SCAN than its usual form), ω-Ti (lower in r²SCAN than its usual form) and black As (not its usual form).", "The relaxed crystal is itself among the listed phases, one from OQMD.", "No lower state came from starting with parallel or opposed spins."]}, "run_times": {"relaxation_and_ground_state": ["The learned potential PET-MAD, first guess at the structure, which DFT may not use (8 atoms): 13 s on 4 vCPUs (AMD EPYC).", "r²SCAN single point, 11 runs (8 atoms): from 10 s (225 k-points, light settings) to 20 s (676 k-points) on 4 vCPUs (AMD EPYC), summing to 2.8 min.", "r²SCAN single point, 2 runs (16 atoms, spin-polarised, light settings): 16 s (144 k-points) and 31 s (150 k-points) on 16 vCPUs (AMD EPYC).", "r²SCAN relaxation (8 atoms, 300 k-points, 4 steps): 7 s on 16 vCPUs (AMD EPYC).", "r²SCAN single point with band energies (8 atoms, 432 k-points, bands at 182 k-points): 16 s on 16 vCPUs (AMD EPYC).", "Together these used 31 vCPU-minutes."]}}